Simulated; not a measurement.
{"formula": "Cu3AuS2", "space_group": "P1", "property": "Seebeck coefficient against doping and temperature", "of": {"carriers": "holes"}, "method": {"name": "Boltzmann equation at a constant relaxation time, on r²SCAN's bands with spin–orbit coupling", "program": "The DFT code and BoltzTraP2 26.3.1", "known_error": "In our tests on 18 doped crystals with gaps under 1 eV in r²SCAN, it missed 76 measured coefficients by 24 μV/K in the median, and nine in ten by under 100."}, "notes": ["BoltzTraP2 interpolated the bands from 713 k-points that symmetry leaves distinct, and misses further points near the edges by about 1 meV.", "The undoped values hang on the gap, and the coefficient above all on the assumption that electrons and holes have the same relaxation time. At 300 K they hold only for a perfect crystal, since a real one's defects can outnumber so few carriers.", "Each mass is that of one parabolic band with as many holes and the same conductivity or Seebeck coefficient. Those are of the holes alone, and count the undoped crystal's own among them.", "The values without an axis are for grains of all orientations side by side. In so low a symmetry the axes are the conductivity's principal ones, which are found anew at each doping and temperature.", "While one sign of carrier conducts, the coefficient depends on how the relaxation time changes with energy, and not on its length. The second set of values has scattering in proportion to the density of states, which in doped crystals missed measurements by more, nearly always falling short, and sometimes had the wrong sign.", "Doping only moves the Fermi level in the static crystal's bands, which is crude at 10²¹ per cm³. Phonon drag and polarons are left out, and whether the crystal can be so doped or so heated isn't calculated.", "The remaining notes are on the crystal's structure and ground state.", "r²SCAN puts Cu's and Ag's filled d levels too high, so such a compound's gap is typically 0.6 to 1.1 eV too narrow, and can close."], "caution": "Some of these results are doubtful; see the notes after them.", "values": {"net_doping_per_cm3": [1e+18, 1e+19, 1e+20, 1e+21], "seebeck_coefficient_microvolt_per_K": {"300 K": [444, 250, 91, 43], "600 K": [360, 342, 166, 85], "900 K": [-83, 243, 235, 124]}, "seebeck_coefficient_with_scattering_by_density_of_states_microvolt_per_K": {"300 K": [391, 200, 51, -40], "600 K": [312, 279, 100, -29], "900 K": [-88, 176, 144, -3]}, "seebeck_coefficient_by_axis_microvolt_per_K": {"best conducting": {"300 K": [442, 249, 89, 41], "600 K": [424, 339, 161, 80], "900 K": [14, 295, 226, 120]}, "second": {"300 K": [444, 251, 93, 51], "600 K": [266, 350, 177, 96], "900 K": [-266, 189, 258, 133]}, "third": {"300 K": [452, 259, 99, 39], "600 K": [251, 348, 174, 83], "900 K": [9, 145, 238, 127]}}, "conductivity_over_relaxation_time_1e18_per_ohm_m_s": {"300 K": [0.049, 0.49, 4.4, 24], "600 K": [0.055, 0.42, 3.9, 22], "900 K": [0.35, 0.46, 3.2, 20]}, "conductivity_over_relaxation_time_by_axis_1e18_per_ohm_m_s": {"best conducting": {"300 K": [0.098, 0.96, 8.5, 43], "600 K": [0.1, 0.82, 7.4, 40], "900 K": [0.51, 0.81, 5.9, 36]}, "second": {"300 K": [0.032, 0.31, 2.8, 18], "600 K": [0.038, 0.28, 2.6, 18], "900 K": [0.36, 0.33, 2.3, 16]}, "third": {"300 K": [0.018, 0.18, 1.8, 10], "600 K": [0.027, 0.17, 1.6, 9.7], "900 K": [0.18, 0.24, 1.3, 8.9]}}, "undoped_seebeck_coefficient_microvolt_per_K": {"300 K": -128, "600 K": -122, "900 K": -133}, "undoped_seebeck_coefficient_with_scattering_by_density_of_states_microvolt_per_K": {"300 K": -144, "600 K": -112, "900 K": -128}, "undoped_seebeck_coefficient_by_axis_microvolt_per_K": {"best conducting": {"300 K": 152, "600 K": 37, "900 K": -55}, "second": {"300 K": -638, "600 K": -391, "900 K": -278}, "third": {"300 K": 272, "600 K": 23, "900 K": -43}}, "undoped_conductivity_over_relaxation_time_1e18_per_ohm_m_s": {"300 K": 0.00011, "600 K": 0.038, "900 K": 0.36}, "undoped_conductivity_over_relaxation_time_by_axis_1e18_per_ohm_m_s": {"best conducting": {"300 K": 0.00016, "600 K": 0.056, "900 K": 0.51}, "second": {"300 K": 0.00012, "600 K": 0.042, "900 K": 0.39}, "third": {"300 K": 4.2e-05, "600 K": 0.017, "900 K": 0.18}}, "undoped_carriers_of_each_sign_per_cm3": {"300 K": 970000000000000.0, "600 K": 3.7e+17, "900 K": 3.8e+18}, "fermi_level_below_the_valence_band_top_eV": {"300 K": [-0.07, 0.0, 0.1, 0.34], "600 K": [-0.19, -0.08, 0.07, 0.31], "900 K": [-0.25, -0.17, 0.01, 0.27]}, "conductivity_mass_in_electron_masses": {"300 K": [0.57, 0.58, 0.64, 1.2], "600 K": [0.66, 0.67, 0.73, 1.3], "900 K": [0.83, 0.83, 0.9, 1.4]}, "seebeck_mass_in_electron_masses": {"300 K": [0.68, 0.68, 0.7, 1.4], "600 K": [0.72, 0.73, 0.77, 1.5], "900 K": [0.88, 0.89, 0.95, 1.6]}, "highest_power_factor_over_relaxation_time_1e10_W_per_m_K2_s": {"300 K": 4.4, "600 K": 16, "900 K": 32}, "doping_at_that_power_factor_per_cm3": {"300 K": 1e+21, "600 K": 1e+21, "900 K": 1e+21}, "seebeck_coefficient_at_that_power_factor_microvolt_per_K": {"300 K": 43, "600 K": 85, "900 K": 124}, "with_a_coefficient_of_at_least_100_microvolt_per_K": {"highest_power_factor_over_relaxation_time_1e10_W_per_m_K2_s": {"300 K": 4.0, "600 K": 12}, "doping_at_that_power_factor_per_cm3": {"300 K": 4e+19, "600 K": 4e+20}, "seebeck_coefficient_at_that_power_factor_microvolt_per_K": {"300 K": 139, "600 K": 100}}, "gap_of_these_bands_eV": 0.5}, "structure": {"cell": {"a": 4.015, "b": 4.547, "c": 5.902, "alpha": 86.36, "beta": 88.67, "gamma": 77.95}, "sites": [["Cu", "1a", 0, 0, 0], ["Cu", "1a", 0.2867, 0.4772, 0.5858], ["Cu", "1a", 0.5649, 0.4271, 0.1937], ["Au", "1a", 0.7389, 0.9255, 0.5813], ["S", "1a", 0.4462, 0.1893, 0.8871], ["S", "1a", 0.992, 0.6392, 0.2781]], "relaxed_in": "r²SCAN", "starting_structure": "a calculated one from the Alexandria database"}, "ground_state": {"method": "r²SCAN", "program": "dft", "energy_above_hull_meV_per_atom": 48, "magnetic_order": "none"}, "notes_on_the_results": {"notes": ["The undoped crystal's own electrons and holes change the coefficient by 10 μV/K or more up to 10¹⁸ per cm³ at 600 K and up to 10¹⁹ at 900 K, and the second set's often at heavier doping and lower temperature too. Those values, of which some even have their sign reversed, hang on the gap, and on giving electrons and holes the same relaxation time. r²SCAN usually makes a gap too narrow. HSE06 gives these bands a gap of 1.12 eV.", "The bands have a gap of 0.50 eV, against a gap of 0.56 eV without spin–orbit coupling.", "Within 0.3 eV of their top, the valence bands have maxima at the zone-boundary point k = (0, 0, 0.5) (one valley). Here k is in the reciprocal axes of the conventional cell. Valleys with a barrier of under 15 meV between them count as one.", "The highest power factor is sought among the dopings of 10¹⁷ to 10²¹ per cm³ that give the coefficient the carriers' own sign, and leave the Fermi level within 0.5 eV of the gap. At 300, 600 and 900 K it is still rising at one of those limits. At 300 and 600 K its coefficient is under 100 μV/K in size, so the carriers' own conduction of heat would leave a poor thermoelectric."]}, "run_times": {"this_property": ["r²SCAN+SOC single point with band energies, 3 runs (6 atoms, 168 k-points): from 38 s (bands at 181 k-points) to 59 s (bands at 267 k-points) on 16 vCPUs (Intel Xeon), summing to 2.4 min.", "BoltzTraP2, band interpolation and Boltzmann transport (6 atoms, 14 bands, 713 irreducible k-points): 28 s on 4 vCPUs (AMD EPYC).", "BoltzTraP2, band interpolation and search for valleys (6 atoms, 14 bands, 713 irreducible k-points): 13 s on 4 vCPUs (AMD EPYC).", "Together these used 42 vCPU-minutes."]}}